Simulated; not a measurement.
{"formula": "AgAlSe2", "space_group": "I-42d", "property": "relaxed structure and ground state", "method": {"name": "rev-vdW-DF2", "program": "VASP 6.6.1", "in_general": "The crystal is relaxed with density functional theory in VASP, a plane-wave PAW code, using rev-vdW-DF2, a nonlocal van der Waals functional, with spin. DFT starts from a learned potential's guess (PET-MAD or PET-OMat) where that lies near the starting structure, and from the starting structure too where the guess goes far. A few collinear magnetic orders are tried wherever a moment survives, and the relaxation keeps the starting symmetry unless such an order lowers it. All this is at 0 K, for perfectly ordered crystals, without zero-point energy, spin–orbit coupling or a Hubbard U. VASP gives the energies, forces and stresses, and our own optimiser moves the atoms and the cell, with the stress corrected for the finite cutoff."}, "values": {"volume_Å3_per_atom": 24.76, "density_g_per_cm3": 4.91, "formation_energy_eV_per_atom": -0.599, "band_gap_eV": 1.06, "least_direct_gap_eV": 1.06, "magnetic_order": "none"}, "structure": {"cell": {"a": 5.997, "c": 11.012}, "sites": [["Ag", "4a", 0, 0, 0], ["Al", "4b", 0, 0, 0.5], ["Se", "8d", 0.2839, 0.25, 0.125]], "relaxed_in": "rev-vdW-DF2", "starting_structure": "a measured one from the Crystallography Open Database", "before_relaxation": {"space_group": "I-42d", "cell": {"a": 5.956, "c": 10.75}, "sites": [["Ag", "4a", 0, 0, 0], ["Al", "4b", 0, 0, 0.5], ["Se", "8d", 0.27, 0.25, 0.125]]}}, "measured": ["Measured at an unlisted temperature: a = 5.956 Å and c = 10.750 Å (Hahn et al., Zeitschrift für anorganische und allgemeine Chemie, 1953; COD 1509160). The relaxed volume is 3.9% larger. In the measured cell, the relaxed fractional coordinates put every atom within 0.09 Å of its measured place."], "notes_on_the_results": {"notes": ["Relaxed AgAlSe₂: space group I-42d, 8 atoms in the primitive cell, 24.76 Å³ per atom, 4.91 g/cm³", "Neighbours: Ag has 4 Se at 2.65 Å [AgSe₄ tetrahedron, angles 106 to 118°]. Al has 4 Se at 2.41 Å [AlSe₄ tetrahedron]. Se has 2 Al at 2.41 Å and 2 Ag at 2.65 Å.", "Formation energy: −0.599 eV per atom, from fcc Ag (space group Fm-3m), fcc Al (space group Fm-3m) and trigonal Se (space group P3_121).", "Magnetism: no moments survive from a start with parallel spins.", "Band gap (rev-vdW-DF2): 1.06 eV, direct, at Γ."]}, "run_times": {"this_calculation": ["VASP, rev-vdW-DF2 single point, 2 runs (8 atoms): 22 s (3×3×3 k-mesh, spin-polarised, light settings) and 59 s (5×5×5 k-mesh) on 16 vCPUs (AMD EPYC).", "The learned potential PET-OMat, finite-difference Hessian to precondition DFT's relaxation (8 atoms): 16 s on 4 vCPUs (Intel Xeon).", "VASP, rev-vdW-DF2 relaxation (8 atoms, 3×3×3 k-mesh, 3 steps): 67 s on 16 vCPUs (AMD EPYC).", "VASP, rev-vdW-DF2 single point with band energies (8 atoms, 75 k-points, bands at 52 k-points): 66 s on 16 vCPUs (AMD EPYC).", "Together these used 58 vCPU-minutes."]}}